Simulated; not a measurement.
{"title": "Electromigration barriers: the Al adatom on Al3Zr(112)", "crystal": {"formula": "Al3Zr", "structure": "D023", "space group": "I4/mmm (139)", "r²SCAN conventional cell's edges in Å, and its angles": [4.002, 4.002, 17.224, 90.0, 90.0, 90.0]}, "face": "An ideal cut, bare and relaxed, with no search for a reconstruction or segregation. It has Al outermost. Of this plane's 4 ideal cuts it's the lowest in r²SCAN, at the exact composition. Of the 5 densest lattice planes that were compared, this has the lowest r²SCAN surface energy, as the mean of a cut's two sides. Those cuts are all between whole layers. A face with only part of its top layer wasn't among them, and can be lower.", "method": "Plane-wave PAW DFT, in a periodic slab of 60 atoms, 9.2 Å thick, with its lowest layers held, about 15 Å of vacuum and a dipole correction, at the perfect crystal's lattice at 0 K, with no spin–orbit coupling or zero-point energy. The learned potential PET-MAD proposed the starting structures, and gives none of the values. Structures and vibrations are r²SCAN's, without spin, with 0.25 eV of Gaussian smearing and k-points about 0.20 Å⁻¹ apart. Energies are single points on an interpolated mesh that is twice as fine, extrapolated from 0.15 eV of smearing to none, each with a search for lower electronic and magnetic states at 0.29 Å⁻¹. PBEsol and RPBE take those structures, scaled to their own volumes of the crystal. The smooth cutoff's middle is 360 eV in r²SCAN and 360 eV in the others. The vibrations of form 2 were run separately, in 2 minutes on an H100, and aren't among its listed runs.", "lab_check": "This method missed its lab check. The main method differed from 11 measured barriers of a metal's own adatom, on faces of Al, Cu, Ir, Rh and W, by 22% on average (9 too high), and gave no value for 1 more. Our limit for passing is 20%. Vacancies, formation energies and compounds' faces are unchecked.", "our_tests": "In r²SCAN, on pure metals, larger slabs moved 47 defects' easiest barriers on average by 5% of their mean size (0.29 eV at most, and 8 by over 10%), their formation energies by 10% (0.22 eV, and 22), and 39 activation energies by 4% (0.28 eV, and 7). Denser k-points moved barriers and activation energies by under 1% on average, and δD's prefactor by up to twofold. Compounds' faces weren't tested so. A search can miss a lower form or route. ", "about": "As this defect travels it carries 1 Al atom with it. A migration barrier is the highest saddle of the lowest route found on which the defect advances without end, over the lowest form that has the same atoms, which needn't lie on that route. How much it carries depends on its number too, so the activation energy adds its formation energy, with atoms taken from or given to the bulk. That is an effective energy at 300 °C, with the chemical potentials that the bulk's single defects set at the exact composition. δD is its number per area in equilibrium, with its vibrations' entropy, times its diffusion coefficient and an atom's volume, on a terrace with no steps or thermal expansion. Neither δD nor the activation energy is given where it forms for under 0.15 eV in this slab, since a face with so cheap a defect wouldn't stay as it was cut. Rates are from classical harmonic transition-state theory, with the forms in equilibrium with each other, and are poor for barriers under about 0.15 eV. All methods use r²SCAN's vibrations of all the free atoms, in which any mode under 0.9 THz counts as that, but for a saddle's unstable one. Diffusion is that of a walk on the listed hops. A hop with no prefactor of its own takes that of r²SCAN's limiting one, and a form with no vibrations of its own takes the entropy of r²SCAN's lowest. The walk's count of parallel paths can be threefold off. The temperatures stand for a working chip, an accelerated test and the hottest step in making its wiring, at zero pressure. The current's force isn't calculated here. Lengths are in Å, volumes in Å³, charges in e and moments in μB. Bader charges are rough, and are left out where the program found their basins unstable.", "search": {"about": "The potential tried the extra atom's hops, alone and in exchange with a neighbour. The defect could have at most two further misplaced atoms or empty sites, within about 5 Å, and no deeper than 1.6 Å. It sought no saddle over 7 eV. r²SCAN screened the likely hops by single points, and refined the lowest routes by climbing-image elastic bands.", "on the potential": {"forms": 6, "elastic bands": 46}, "in r²SCAN": {"single points": 17, "relaxations": 5, "elastic bands": 8}}, "effective formation energy of its lowest form, eV": {"r²SCAN": 0.4}, "supercell": [[5.6591, -9.0651, 0.0], [5.6591, 9.0651, 0.0], [0.0, 0.0, 24.0]], "top layers of the clean face, in r²SCAN": {"Al": {"mean Bader charge": -0.24}, "Zr": {"mean Bader charge": 0.92}}, "forms, with energies over each method's lowest": [{"form": 1, "energy, eV": {"r²SCAN": 0.0, "PBEsol": 0.02, "RPBE": 0.0}, "in r²SCAN": {"parts": [{"part": "Al adatom", "height over the top": 0.73, "straight beneath": "Zr, 3.7 down", "neighbours": {"Al": "1 at 2.50, 2 at 2.59"}}], "other atoms far off any site, with that distance": [["Al", 0.83]], "structure": {"elements, in order": "Al18Zr6Al29Zr8", "positions": [[4.2444, 3.0913, 6.5], [7.0739, -5.9738, 6.5], [5.6591, -8.4691, 7.1694], [9.9035, -1.8829, 7.8441], [7.0739, -1.8829, 7.8441], [5.6591, -4.3618, 8.5188], [1.4148, 2.208, 9.1882], [4.2444, 2.208, 9.1882], [8.4887, -0.2872, 9.8576], [4.2444, -5.9738, 6.5], [7.0739, 3.0913, 6.5], [5.6591, 0.596, 7.1694], [4.2444, -1.8829, 7.8441], [1.4148, -1.8829, 7.8441], [5.6591, 4.7033, 8.5188], [7.0739, 2.208, 9.1882], [9.9035, 2.208, 9.1882], [2.8296, -0.2872, 9.8576], [2.8296, 0.7068, 7.2058], [8.4887, -4.4726, 8.4824], [5.6591, -0.1764, 9.894], [8.4887, 0.7068, 7.2058], [2.8296, -4.4726, 8.4824], [5.6591, 8.8887, 9.894], [7.0818, -2.7506, 10.5073], [4.237, 6.3146, 10.5075], [2.8298, 3.8412, 11.1976], [4.2408, 1.2939, 11.9133], [1.4185, 1.2942, 11.9132], [5.664, -1.1292, 12.5666], [4.2374, 5.4591, 13.1411], [7.0818, -3.6063, 13.1408], [5.6721, -6.2599, 14.0279], [1.2914, 0.5338, 14.6952], [4.3678, 0.5322, 14.695], [8.4898, -2.0159, 15.381], [7.1049, -4.43, 15.6636], [4.2155, 4.635, 15.6635], [7.0907, 6.3133, 10.5125], [4.2279, -2.752, 10.5124], [8.4889, 3.82, 11.202], [9.9103, 1.2924, 11.9433], [7.0674, 1.2923, 11.9437], [5.6549, 7.9362, 12.5667], [4.3342, -3.6887, 13.1062], [6.985, 5.3766, 13.1063], [5.6476, 2.8045, 14.0285], [7.0922, 0.4166, 14.7632], [9.8864, 0.4165, 14.7636], [2.8311, -2.785, 15.0576], [6.9019, 4.3906, 15.744], [4.4186, -4.6746, 15.7439], [2.8271, -0.677, 16.3964], [5.6616, -5.3946, 11.1617], [8.4892, -1.0594, 12.5584], [2.8303, 2.8296, 13.829], [5.574, -1.9782, 15.2269], [5.6572, 3.6706, 11.1622], [2.83, -1.0667, 12.6885], [8.4895, 2.8171, 13.8656], [5.7464, 7.0872, 15.2276]]}}}, {"form": 2, "energy, eV": {"r²SCAN": 0.16, "PBEsol": 0.0, "RPBE": 0.04}, "in r²SCAN": {"parts": [{"part": "Al adatom", "height over the top": 0.64, "straight beneath": "no atom", "neighbours": {"Al": "1 at 2.61, 2 at 2.76, 2 at 2.84"}}], "its vibrations' entropy over form 1's, in k": 2.4, "its share of these defects at 300 °C": 0.32}}, {"form": 3, "energy, eV": {"r²SCAN": 0.64, "PBEsol": 0.54, "RPBE": 0.44}, "in r²SCAN": {"parts": [{"part": "Al adatom", "height over the top": 1.87, "straight beneath": "no atom", "neighbours": {"Al": "1 at 2.56, 2 at 2.73"}}]}}, {"form": 4, "energy, eV": {"r²SCAN": 0.65, "PBEsol": 0.48, "RPBE": 0.48}, "in r²SCAN": {"parts": [{"part": "Al adatom", "height over the top": 1.26, "straight beneath": "Zr, 7.0 down", "neighbours": {"Al": "2 at 2.69", "Zr": "1 at 2.78"}, "moment": -0.2}]}}], "hops, with energies likewise": [{"hop": 1, "from form": 2, "to form": 2, "moves": ["Al goes 5.66 Å"], "saddle, eV": {"r²SCAN": 0.48, "PBEsol": 0.29, "RPBE": 0.33}, "r²SCAN Vineyard prefactor from form 1, THz": 66.0}, {"hop": 2, "from form": 1, "to form": 2, "moves": ["Al goes 4.03 Å"], "saddle, eV": {"r²SCAN": 0.66, "PBEsol": 0.46, "RPBE": 0.47}, "note": "To within 0.15 Å, its saddle is also that of this hop in another orientation, and they share its rate in the diffusion."}, {"hop": 3, "from form": 2, "to form": 4, "moves": ["Al goes 2.1 Å"], "saddle, eV": {"r²SCAN": 0.68, "PBEsol": 0.52, "RPBE": 0.5}}, {"hop": 4, "from form": 1, "to form": 4, "moves": ["Al goes 3.0 Å"], "saddle, eV": {"r²SCAN": 0.79, "PBEsol": 0.58, "RPBE": 0.57}}, {"hop": 5, "from form": 3, "to form": 1, "moves": ["Al goes 2.6 Å"], "saddle, eV": {"r²SCAN": 0.86, "PBEsol": 0.67, "RPBE": 0.65}}, {"hop": 6, "from form": 2, "to form": 3, "moves": ["Al goes 4.94 Å"], "saddle, eV": {"r²SCAN": 1.33, "PBEsol": 1.18, "RPBE": 1.01}, "r²SCAN Vineyard prefactor from form 1, THz": 61.0, "note": "To within 0.15 Å, its saddle is also that of this hop in another orientation, and they share its rate in the diffusion."}], "directions": {"along [-110]": {"the hops in one period of r²SCAN's route, each in some orientation and sense": [1], "limiting hop": {"r²SCAN": 1, "PBEsol": 1, "RPBE": 1}, "migration barrier, eV": {"r²SCAN": 0.48, "PBEsol": 0.29, "RPBE": 0.33, "spread": "0.19 eV, or 53% of their mean size"}, "form 1 isn't on this route, whose barrier from its own lowest form is, in eV": {"r²SCAN": 0.32, "PBEsol": 0.29, "RPBE": 0.29}, "activation energy, with its formation, eV": {"r²SCAN": 0.88, "PBEsol": 0.81, "RPBE": 0.81, "spread": "0.07 eV, or 8% of their mean size"}, "rates": {"r²SCAN unstable mode, i THz": 0.9, "r²SCAN Vineyard prefactor from form 1, in the fixed cell, THz": 66.0, "prefactor in a method with another limiting hop or lowest form, from r²SCAN's vibrations of those, as used, THz": {"PBEsol": 5.8}, "log10 of the passages over one such saddle each way, per second, over the number of defects in the lowest form": {"100 °C": {"r²SCAN": 7.3, "PBEsol": 8.9, "RPBE": 9.4, "spread": 2.1}, "300 °C": {"r²SCAN": 9.6, "PBEsol": 10.2, "RPBE": 10.9, "spread": 1.3}, "400 °C": {"r²SCAN": 10.2, "PBEsol": 10.6, "RPBE": 11.4, "spread": 1.2}}}, "log10 of the defect's own diffusion coefficient at 300 °C, in cm²/s": {"r²SCAN": -5.1, "PBEsol": -4.3, "RPBE": -4.3}, "log10 of δD, in cm³/s": {"100 °C": {"r²SCAN": -21.2, "PBEsol": -20.4, "RPBE": -20.4, "spread": 0.8}, "300 °C": {"r²SCAN": -17.1, "PBEsol": -16.5, "RPBE": -16.5, "spread": 0.6}, "400 °C": {"r²SCAN": -16.0, "PBEsol": -15.5, "RPBE": -15.5, "spread": 0.5}}, "limiting saddle, in r²SCAN": {"moving atoms": [{"element": "Al", "off the straight line": 0.23, "neighbours": {"Zr": "1 at 2.82", "Al": "2 at 2.87, 2 at 2.92"}, "Bader charge": -0.14, "moment": -0.36}], "structure": {"elements, in order": "Al18Zr6Al29Zr8", "positions": [[4.2444, 3.0913, 6.5], [7.0739, -5.9738, 6.5], [5.6591, -8.4691, 7.1694], [9.9035, -1.8829, 7.8441], [7.0739, -1.8829, 7.8441], [5.6591, -4.3618, 8.5188], [1.4148, 2.208, 9.1882], [4.2444, 2.208, 9.1882], [8.4887, -0.2872, 9.8576], [4.2444, -5.9738, 6.5], [7.0739, 3.0913, 6.5], [5.6591, 0.596, 7.1694], [4.2444, -1.8829, 7.8441], [1.4148, -1.8829, 7.8441], [5.6591, 4.7033, 8.5188], [7.0739, 2.208, 9.1882], [9.9035, 2.208, 9.1882], [2.8296, -0.2872, 9.8576], [2.8296, 0.7068, 7.2058], [8.4887, -4.4726, 8.4824], [5.6591, -0.1764, 9.894], [8.4887, 0.7068, 7.2058], [2.8296, -4.4726, 8.4824], [5.6591, 8.8887, 9.894], [7.0871, -2.7514, 10.5107], [4.2311, 6.3137, 10.5108], [2.8296, 3.8473, 11.193], [4.2635, 1.2904, 11.9281], [1.3956, 1.2903, 11.9281], [5.6622, -1.1407, 12.5458], [4.248, 5.4388, 13.1499], [7.0703, -3.6263, 13.1499], [5.6492, -6.2475, 14.0567], [1.3893, 0.423, 14.7981], [4.2699, 0.4229, 14.7981], [8.4887, -2.0797, 15.397], [7.045, -4.4669, 15.7208], [4.2734, 4.5983, 15.721], [7.0821, 6.3084, 10.5125], [4.2362, -2.7567, 10.5125], [8.4887, 3.833, 11.2213], [9.9049, 1.2927, 11.9375], [7.0725, 1.2927, 11.9374], [5.6561, 7.9244, 12.5458], [4.2489, -3.613, 13.1417], [7.0694, 5.4521, 13.1416], [5.669, 2.8176, 14.0566], [7.0703, 0.4207, 14.7997], [9.9072, 0.4207, 14.7996], [2.8296, -2.0066, 15.4246], [7.0946, 4.6182, 15.673], [4.2238, -4.447, 15.6731], [2.83, 2.1976, 16.5346], [5.6552, -5.393, 11.1662], [8.4887, -1.0649, 12.5953], [2.8295, 2.8219, 13.7833], [5.6615, -2.0092, 15.186], [5.663, 3.6722, 11.1662], [2.8296, -1.031, 12.6148], [8.4887, 2.796, 13.8702], [5.6569, 7.0559, 15.186]]}}}, "across [-110]": {"the hops in one period of r²SCAN's route, each in some orientation and sense": [6, 5, 2], "limiting hop": {"r²SCAN": 6, "PBEsol": 6, "RPBE": 6}, "migration barrier, eV": {"r²SCAN": 1.33, "PBEsol": 1.18, "RPBE": 1.01, "spread": "0.32 eV, or 28% of their mean size"}, "activation energy, with its formation, eV": {"r²SCAN": 1.73, "PBEsol": 1.71, "RPBE": 1.49, "spread": "0.24 eV, or 14% of their mean size"}, "rates": {"r²SCAN unstable mode, i THz": 1.9, "r²SCAN Vineyard prefactor from form 1, in the fixed cell, THz": 61.0, "prefactor in a method with another limiting hop or lowest form, from r²SCAN's vibrations of those, as used, THz": {"PBEsol": 5.3}, "log10 of the passages over one such saddle each way, per second, over the number of defects in the lowest form": {"100 °C": {"r²SCAN": -4.2, "PBEsol": -3.2, "RPBE": 0.2, "spread": 4.4}, "300 °C": {"r²SCAN": 2.1, "PBEsol": 2.3, "RPBE": 4.9, "spread": 2.8}, "400 °C": {"r²SCAN": 3.8, "PBEsol": 3.9, "RPBE": 6.2, "spread": 2.4}}}, "log10 of the defect's own diffusion coefficient at 300 °C, in cm²/s": {"r²SCAN": -12.2, "PBEsol": -11.8, "RPBE": -10.0}, "log10 of δD, in cm³/s": {"100 °C": {"r²SCAN": -32.4, "PBEsol": -32.1, "RPBE": -29.2, "spread": 3.2}, "300 °C": {"r²SCAN": -24.2, "PBEsol": -24.0, "RPBE": -22.1, "spread": 2.1}, "400 °C": {"r²SCAN": -22.0, "PBEsol": -21.8, "RPBE": -20.2, "spread": 1.8}}, "limiting saddle, in r²SCAN": {"moving atoms": [{"element": "Al", "off the straight line": 1.48, "neighbours": {"Al": "2 at 2.62"}, "Bader charge": 0.09}], "structure": {"elements, in order": "Al18Zr6Al29Zr8", "positions": [[4.2444, 3.0913, 6.5], [7.0739, -5.9738, 6.5], [5.6591, -8.4691, 7.1694], [9.9035, -1.8829, 7.8441], [7.0739, -1.8829, 7.8441], [5.6591, -4.3618, 8.5188], [1.4148, 2.208, 9.1882], [4.2444, 2.208, 9.1882], [8.4887, -0.2872, 9.8576], [4.2444, -5.9738, 6.5], [7.0739, 3.0913, 6.5], [5.6591, 0.596, 7.1694], [4.2444, -1.8829, 7.8441], [1.4148, -1.8829, 7.8441], [5.6591, 4.7033, 8.5188], [7.0739, 2.208, 9.1882], [9.9035, 2.208, 9.1882], [2.8296, -0.2872, 9.8576], [2.8296, 0.7068, 7.2058], [8.4887, -4.4726, 8.4824], [5.6591, -0.1764, 9.894], [8.4887, 0.7068, 7.2058], [2.8296, -4.4726, 8.4824], [5.6591, 8.8887, 9.894], [7.0826, -2.7549, 10.4993], [4.2358, 6.3102, 10.4993], [2.8296, 3.8344, 11.2084], [4.2497, 1.2926, 11.9326], [1.4094, 1.2925, 11.9326], [5.6596, -1.1306, 12.5472], [4.2456, 5.4606, 13.1077], [7.0728, -3.6045, 13.1076], [5.6726, -6.2842, 14.0833], [1.4109, 0.4152, 14.796], [4.2483, 0.4152, 14.796], [8.4888, -1.9834, 15.4123], [7.127, -4.4309, 15.6279], [4.1913, 4.6342, 15.6279], [7.087, 6.3069, 10.515], [4.2314, -2.7582, 10.515], [8.4888, 3.8312, 11.227], [9.9047, 1.3009, 11.9489], [7.0728, 1.3008, 11.9489], [5.6588, 7.9344, 12.5472], [4.2505, -3.6268, 13.1492], [7.0679, 5.4384, 13.1491], [5.6458, 2.781, 14.0832], [7.0711, 0.428, 14.8056], [9.9064, 0.4279, 14.8055], [2.8296, -2.1332, 15.3579], [6.9355, 4.582, 15.6945], [4.3829, -4.4831, 15.6945], [8.4887, 3.7342, 17.6286], [5.6603, -5.3939, 11.1669], [8.4888, -1.0511, 12.5734], [2.8296, 2.7905, 13.8454], [5.6721, -2.0016, 15.1748], [5.6581, 3.6712, 11.1669], [2.8296, -1.0581, 12.5874], [8.4887, 2.8094, 13.8859], [5.6463, 7.0635, 15.1748]]}}}}, "for reference, copper's adatom on (111), calculated alike": {"migration barrier, eV": {"r²SCAN": 0.05, "PBEsol": 0.05, "RPBE": 0.05}, "activation energy, with its formation, eV": {"r²SCAN": 0.94, "PBEsol": 0.99, "RPBE": 0.75}}, "doubts": ["Some of these results are doubtful; see the notes after them."], "notes_on_the_results": {"doubts": ["Some of its structures, but not all, have moments on the slab's held underside, and their magnetism lowers them by up to 0.02 eV in r²SCAN. So that much of its energies' differences may not be the defect's own."]}, "run_times": ["r²SCAN relaxation of the crystal, and its stresses in each functional, in the DFT code (8 atoms): 140 s on 16 vCPUs (AMD EPYC).", "r²SCAN relaxation of the clean face in the DFT code (30 atoms): 17 s on 16 vCPUs (AMD EPYC).", "r²SCAN relaxation (60 atoms): 24 s on 16 vCPUs (AMD EPYC).", "r²SCAN single point, with a search for lower electronic states, in the DFT code (60 atoms): 228 s on 16 vCPUs (AMD EPYC).", "PBEsol single point, with a search for lower electronic states, in the DFT code (60 atoms): 97 s on 16 vCPUs (AMD EPYC).", "RPBE single point, with a search for lower electronic states, in the DFT code (60 atoms): 96 s on 16 vCPUs (AMD EPYC).", "r²SCAN vibrations in the DFT code, 4 runs (60 to 61 atoms): 53 to 76 s each on one H200.", "search for forms and paths on a learned potential (61 atoms): 203 s on 16 vCPUs (Intel Xeon).", "r²SCAN single points on proposed structures in the DFT code, 3 runs (61 atoms): 53 to 87 s each on 16 vCPUs (AMD EPYC).", "r²SCAN relaxation, 5 runs (61 atoms): 8 to 15 s each on one H200.", "r²SCAN climbing-image elastic band in the DFT code, 6 runs (61 atoms): 15 to 36 s each on one H200.", "r²SCAN climbing-image elastic band in the DFT code, 2 runs (61 atoms): 25 to 29 s each on one H100.", "r²SCAN single point, with a search for lower electronic states, in the DFT code, 9 runs (61 atoms): 18 to 36 s each on one H200.", "PBEsol single point, with a search for lower electronic states, in the DFT code, 9 runs (61 atoms): 11 to 18 s each on one H200.", "RPBE single point, with a search for lower electronic states, in the DFT code, 9 runs (61 atoms): 11 to 22 s each on one H200.", "PBEsol single point, with a search for lower electronic states, in the DFT code (61 atoms): 15 s on one H100.", "RPBE single point, with a search for lower electronic states, in the DFT code (61 atoms): 15 s on one H100.", "r²SCAN single point, with a search for lower electronic states, in the DFT code (61 atoms): 26 s on one H100."]}